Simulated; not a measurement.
{"material": "I4/mmm Pa(110) on Pm-3m SrMg(110)", "family": "joints between two conductors", "design": {"substrate": "SrMg", "film": "Pa", "fit": 1}, "method": "One abrupt interface between two stoichiometric slabs in vacuum, at 0 K, with the film strained to the substrate. Indices are on the axes of each space group's standard setting. Each crystal was relaxed beforehand in r²SCAN+rVV10 in VASP. The learned potential PET-MAD ranked its faces and endings, and with D3 chose the arrangement, and but for magnetic metals and some other magnets set the film's thinning and inner displacements and each slab's far face, which DFT holds as they are. r²SCAN+rVV10 in our DFT code (PAW, 480 eV, dipole correction) relaxed up to 6 Å on each side of the interface, and the same atoms of each slab alone, for up to three pairs of endings. The values are those of the pair with the highest work of separation less the cost of its two cuts, which is the potential's less what the bare slabs gain in DFT.", "check_against_measurements": {"summary": "The works were compared with published values for 30 pairs. The 6 pairs of solid elements, whose values rest on estimated surface energies, were 0.27 J/m² off (root mean square), but the 24 of a metal on a carbide, nitride or boride, mostly measured as liquid drops and then raised by 28% (the median by which the solid metals' calculated surface energies exceed their liquids' measured surface tensions), were 1.3 J/m² too high on average, and their differences hardly beat predicting none (1.15 against 1.26 J/m²). The work functions of 41 faces, nearly all of elements, were 0.31 eV off, and 0.11 eV too low on average. Works between other compounds, and the distance, are unchecked. About a fifth of the library was added after this comparison: most of its magnets, ordered alloys and semimetals, every crystal of over 24 atoms, and those with Pr, Nd or a noble gas.", "properties": {"work of separation": {"bar": "missed, with an error in a change of 1.18 J/m², against a bar of 0.45 and 1.44 for predicting no change", "least_change_taken_as_resolved": "1.45 J/m²"}, "contact potential": {"bar": "missed, with an error in a change of 0.41 eV, against a bar of 0.30 and 0.82 for predicting no change", "least_change_taken_as_resolved": "0.45 eV"}}}, "warnings": ["Nothing tests how far the two crystals would react in time, or whether this interface could be grown. Other faces, endings or oxygen contents can give very different values."], "caution": "Some of these results are doubtful; see the notes after them.", "substrate": {"formula": "SrMg", "space_group": "Pm-3m", "lattice_lengths_A": [4.179, 4.179, 4.179], "face": "(110)", "cells_in_the_ending": 1, "outer_planes_before_relaxing": "SrMg, SrMg at 3.0 Å", "on_the_relaxed_bare_face": "each element's outermost atom lies at a depth of 0.0 Å for Sr and 0.6 Å for Mg", "bare_work_function_eV": 2.92}, "film": {"formula": "Pa", "space_group": "I4/mmm", "lattice_lengths_A": [3.911, 3.911, 3.18], "face": "(110)", "cells_in_the_ending": 1, "outer_planes_before_relaxing": "Pa, Pa at 2.8 Å", "note": "The lattice lengths are the unstrained crystal's, and the bare levels the strained film's.", "bare_work_function_eV": 3.55}, "fit": "11 cells of Pa(110) on 4 of SrMg(110), with [1-12] along [001], in 98.8 Å² and 87 atoms; the film is strained by +4.2% and −2.0% in the plane and −0.8% along its normal", "values": {"work_of_separation_J_per_m2": 1.52, "shortest_distance_across_A": 3.23, "contact_potential_eV": 0.64}, "standard_errors": {}, "definitions": {"work_of_separation_J_per_m2": "The energy to part the interface into two relaxed slabs, with the film still strained.", "shortest_distance_across_A": "The shortest distance between an atom of the substrate and one of the film.", "contact_potential_eV": "The film's work function less the substrate's, on the bare faces that join."}, "search": ["the learned potential PET-MAD, with D3's dispersion, relaxed 32 placings, and has a work of separation of 1.86 J/m² for this one", "SrMg ends, before relaxing and in one cell of its face, in SrMg, SrMg at 3.0 Å"], "other_endings": [], "bonding": "shortest distance across 3.23 Å (Pa–Mg, the film's atom first); contacts within 1.17 times their covalent radii and 0.7 Å of both atoms' shortest: Pa–Mg 11.1 per nm² at 3.23–3.85 Å, Pa–Sr 8.1 per nm² at 3.42–3.90 Å", "structure": {"cell_A": [[8.358, 0.0, 0.0], [0.0, 11.82, 0.0], [0.0, 0.0, 35.84]], "symbols": "Sr Mg Sr Mg Sr Mg Sr Mg Sr Mg Sr Mg Sr Mg Sr Mg Sr Mg Sr Mg Sr Mg Sr Mg Sr Mg Sr Mg Sr Mg Sr Mg Pa Pa Pa Pa Pa Pa Pa Pa Pa Pa Pa Pa Pa Pa Pa Pa Pa Pa Pa Pa Pa Pa Pa Pa Pa Pa Pa Pa Pa Pa Pa Pa Pa Pa Pa Pa Pa Pa Pa Pa Pa Pa Pa Pa Pa Pa Pa Pa Pa Pa Pa Pa Pa Pa Pa", "substrate_atoms": 32, "positions_from_the_learned_potential_A": [[0.0, 2.95, 6.58], [2.09, 11.81, 6.79], [0.0, 11.82, 9.59], [2.09, 2.96, 9.48], [0.04, 2.95, 12.54], [2.1, 11.77, 12.49], [8.28, 0.02, 15.43], [1.99, 3.09, 15.8], [0.0, 8.86, 6.58], [2.09, 5.9, 6.79], [0.0, 5.91, 9.59], [2.09, 8.87, 9.48], [8.34, 8.9, 12.55], [2.02, 5.96, 12.46], [8.3, 6.05, 15.46], [2.29, 8.81, 15.42], [4.18, 2.95, 6.58], [6.27, 11.81, 6.79], [4.18, 11.82, 9.59], [6.27, 2.96, 9.48], [4.14, 2.94, 12.49], [6.23, 0.03, 12.54], [4.07, 0.07, 15.47], [6.3, 2.99, 15.48], [4.18, 8.86, 6.58], [6.27, 5.9, 6.79], [4.18, 5.91, 9.59], [6.27, 8.87, 9.48], [4.23, 8.85, 12.46], [6.34, 5.87, 12.45], [4.19, 5.78, 15.2], [6.15, 8.9, 15.63], [7.84, 3.63, 29.26], [0.41, 4.48, 26.64], [7.87, 3.64, 23.95], [8.09, 4.94, 20.8], [5.37, 4.61, 18.36], [1.77, 5.78, 29.26], [2.69, 6.63, 26.64], [1.8, 5.79, 23.95], [1.84, 7.53, 20.63], [7.01, 7.1, 18.67], [4.8, 4.71, 29.26], [5.72, 5.56, 26.64], [4.83, 4.72, 23.95], [4.77, 5.92, 20.89], [2.12, 5.77, 18.41], [1.01, 9.01, 29.26], [1.93, 9.85, 26.64], [1.04, 9.02, 23.95], [1.28, 10.42, 21.33], [6.15, 10.46, 18.59], [4.05, 7.93, 29.26], [4.96, 8.78, 26.64], [4.08, 7.94, 23.95], [4.32, 9.11, 21.33], [0.37, 9.26, 18.0], [7.08, 6.86, 29.26], [8.0, 7.7, 26.64], [7.11, 6.87, 23.95], [7.29, 8.14, 21.31], [4.08, 7.82, 18.02], [0.25, 0.41, 29.26], [1.17, 1.26, 26.64], [0.28, 0.42, 23.95], [0.25, 1.8, 21.22], [5.81, 1.47, 18.39], [3.29, 11.16, 29.26], [4.2, 0.18, 26.64], [3.32, 11.16, 23.95], [3.69, 0.61, 20.91], [0.79, 0.7, 18.65], [6.32, 10.08, 29.26], [7.24, 10.93, 26.64], [6.35, 10.09, 23.95], [6.81, 11.35, 21.15], [3.1, 10.48, 18.46], [2.53, 2.56, 29.26], [3.45, 3.41, 26.64], [2.56, 2.57, 23.95], [2.39, 4.22, 21.66], [8.06, 3.55, 18.26], [5.56, 1.48, 29.26], [6.48, 2.33, 26.64], [5.59, 1.49, 23.95], [5.53, 2.87, 21.4], [3.01, 2.46, 18.83]], "relaxed_positions_A": [[0.0, 2.95, 6.58], [2.09, 11.81, 6.79], [0.0, 11.82, 9.59], [2.09, 2.96, 9.48], [-0.03, 2.95, 12.5], [2.09, 11.82, 12.48], [8.39, -0.18, 15.38], [1.74, 3.03, 15.58], [0.0, 8.86, 6.58], [2.09, 5.9, 6.79], [0.0, 5.91, 9.59], [2.09, 8.87, 9.48], [8.39, 8.87, 12.53], [2.07, 5.9, 12.49], [8.36, 6.11, 15.38], [2.56, 8.87, 15.58], [4.18, 2.95, 6.58], [6.27, 11.81, 6.79], [4.18, 11.82, 9.59], [6.27, 2.96, 9.48], [4.16, 2.95, 12.5], [6.29, -0.0, 12.5], [4.19, 0.19, 15.35], [6.44, 2.99, 15.64], [4.18, 8.86, 6.58], [6.27, 5.9, 6.79], [4.18, 5.91, 9.59], [6.27, 8.87, 9.48], [4.21, 8.86, 12.45], [6.28, 5.92, 12.5], [4.16, 5.73, 15.33], [6.02, 8.78, 15.61], [7.71, 3.43, 29.41], [0.27, 4.28, 26.79], [7.74, 3.44, 24.1], [7.79, 5.15, 21.28], [5.12, 4.53, 18.6], [1.63, 5.58, 29.41], [2.55, 6.43, 26.79], [1.66, 5.59, 24.1], [1.71, 7.31, 21.26], [7.27, 6.82, 18.67], [4.67, 4.51, 29.41], [5.59, 5.35, 26.79], [4.7, 4.51, 24.1], [4.73, 6.21, 21.27], [2.04, 5.59, 18.6], [0.87, 8.8, 29.41], [1.79, 9.65, 26.79], [0.9, 8.81, 24.1], [0.94, 10.51, 21.33], [6.6, 10.0, 18.61], [3.91, 7.73, 29.41], [4.83, 8.58, 26.79], [3.94, 7.74, 24.1], [3.98, 9.43, 21.33], [1.19, 8.92, 18.51], [6.95, 6.65, 29.41], [7.87, 7.5, 26.79], [6.98, 6.66, 24.1], [7.01, 8.4, 21.36], [4.29, 7.85, 18.51], [0.11, 0.21, 29.41], [1.03, 1.05, 26.79], [0.14, 0.22, 24.1], [0.18, 1.95, 21.33], [5.86, 1.36, 18.61], [3.15, 10.95, 29.41], [4.07, -0.02, 26.79], [3.18, 10.96, 24.1], [3.23, 0.86, 21.31], [0.56, 0.34, 18.72], [6.19, 9.88, 29.41], [7.11, 10.73, 26.79], [6.22, 9.89, 24.1], [6.26, 11.6, 21.31], [3.55, 10.96, 18.63], [2.39, 2.36, 29.41], [3.31, 3.2, 26.79], [2.42, 2.36, 24.1], [2.46, 4.06, 21.31], [8.16, 3.48, 18.49], [5.43, 1.28, 29.41], [6.35, 2.13, 26.79], [5.46, 1.29, 24.1], [5.5, 3.0, 21.33], [2.86, 2.4, 18.55]], "largest_force_eV_per_A": 0.107}, "notes_on_the_results": {"warnings": ["The joined cell has rearranged, moving an atom of Pa in Pa by 1.3 Å, and another search could end elsewhere.", "Alone, the slab of Pa has rearranged, moving an atom of Pa by 1.4 Å, much as in the joined cell. Its bare levels are that slab's, and the work is measured against it.", "In the joined cell, through much of the slab of Pa, some distances between neighbours have changed by about 0.3 Å beyond any strain, so it may no longer have the structure that is named.", "Relaxation hadn't settled in the joined cell (0.11 eV/Å)."]}, "run_times": ["structure search with the learned potential PET-MAD and D3 (87 atoms): 171 s on 16 vCPUs (AMD EPYC).", "r²SCAN+rVV10 relaxation of a slab in our DFT code, 6 runs (32 to 87 atoms): 49 to 4,561 s each on 16 vCPUs (AMD EPYC, Intel Xeon).", "r²SCAN+rVV10 single point of a slab in our DFT code, 3 runs (32 to 87 atoms): 64 to 5,754 s each on 16 vCPUs (AMD EPYC, Intel Xeon)."]}